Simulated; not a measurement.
{"formula": "Hf3GeO8", "space_group": "I-42m", "property": "point defect", "of": {"defect": "Tb on Hf's site", "site": ["Hf", "2a", 0, 0, 0]}, "method": {"name": "HSE06 supercell at one k-point, with the atoms held where r²SCAN left them after a search in PBEsol, and corrected for its size, with the 4f electrons of Tb held in the core, as many as Tb³⁺ has", "program": "VASP 6.6.1, with our DFT code for the band gap and the permittivities, and pydefect 0.10.1 for the correction", "known_error": "This sort of defect wasn't checked systematically, but donors' levels deeper than 0.1 eV were 0.3 eV from measured ones on average, and anion vacancies' 0.5 eV; any level at which the 4f shell of Tb gains or loses an electron is missing, and so is any charge that needs one; it binds localised holes less deeply than our study in r²SCAN, by up to 2 eV in the widest gaps."}, "notes": ["The 4f electrons of Tb are held in the core, so any band edge, level or trapping that they would bring is left out.", "This Tb has no valence electron left to give once the defect's charge is −1, so at +1 the further holes are on the host's atoms, some of which may have formed a new bond. Only the nearest neighbours are listed, so longer bonds may be left out.", "The remaining notes are on the crystal's structure and ground state.", "The gap in r²SCAN is typically 20 to 30% too narrow, by our tests."], "caution": "Some of these results are doubtful; see the notes after them.", "values": {"host_band_gap_eV": 6.38, "stable_charges": [1, -1], "further_charges_may_be_stable": true, "transition_levels": [{"charges": "+1/-1", "above_valence_band_eV": 0.47, "below_conduction_band_eV": 5.91}]}, "structure": {"cell": {"a": 4.984, "c": 10.442}, "sites": [["Hf", "2a", 0, 0, 0], ["Hf", "4d", 0, 0.5, 0.25], ["Ge", "2b", 0, 0, 0.5], ["O", "8i", 0.1966, 0.1966, 0.1599], ["O", "8i", 0.2148, 0.2148, 0.4113]], "relaxed_in": "r²SCAN", "starting_structure": "a calculated one from the Materials Project"}, "ground_state": {"method": "r²SCAN", "program": "our DFT code", "energy_above_hull_meV_per_atom": 12, "magnetic_order": "none"}, "notes_on_the_results": {"notes": ["Charges from +1 to −1 were calculated, in a supercell of 60 atoms whose images lie 9.5 Å apart. There, at one mean-value k-point, away from Γ, VASP relaxed eight defect structures with PBEsol, and then, with r²SCAN, the best at each charge that the defect held. A relaxation stops, often at its first step in the second functional, once it is predicted to gain under 4 meV more in the first or 8 meV in the second, and that gain is counted. One that runs out of steps may have up to 50 meV left. The size correction (after Kumagai and Oba) uses a static permittivity of 15 to 26 by axis. Of two sites it is on the one that is lowest at a charge of −1, by 0.25 eV in PBEsol. Its other charges were started only there, and on another site its levels may differ.", "VASP then ran HSE06 on three of the defect's structures and on the perfect cell, with the atoms held. Those are the states that were stable in r²SCAN or might become so, and the hybrid hasn't tested any other charge. The valence-band top is the perfect cell's highest level, moved by r²SCAN's step from its k-point to the true top, and the gap of 6.4 eV is HSE06's by our DFT code. These values leave out spin–orbit coupling, which narrows the ground state's gap by 0.04 eV.", "As the Fermi level rises through the gap, the defect's charge goes from +1 to −1. (+1/−1) lies 0.47 eV above the valence-band top and 5.91 eV below the conduction-band bottom. It takes more than one electron at once, but there the charge 0 lies 0.00 eV higher, so near that a negative U isn't shown.", "Counting from the valence-band top, the study from r²SCAN's energies, in the same gap, has (0/−1) at 0.75 eV. That study's energy at a charge of 0 isn't plain r²SCAN's, whose self-interaction tends to spread a carrier. The trapped hole's energy is taken from its orbital, as calculated in the same structure without that carrier.", "At a charge of −1, it has 8 O at 2.28 to 2.33 Å, where Hf had 8 O at 2.17 to 2.21 Å. At a charge of +1, it has 8 O at 2.24 to 2.43 Å, where Hf had 8 O at 2.17 to 2.21 Å, and 2 O atoms have moved 0.7 Å off their sites.", "At a charge of +1, HSE06 leaves a force of 0.8 eV/Å, net of any in the perfect cell, on an atom, so that state might gain up to some tenths of an eV by relaxing. With self-interaction taken out, the study in r²SCAN traps a hole 0.75 eV from the valence-band top, at a charge of 0. Methods can differ by half an eV or more on such a carrier, even on one structure.", "No starting structure put a second hole into the first one's distortion, so a state with two may lie lower than any here, which would deepen its level or add one.", "HSE06 often makes so wide a gap too narrow, by a few tenths of an eV or, in the widest, by over 2 eV, so levels may lie further from one edge or both than is given, and one just inside the true gap may be missed."]}, "run_times": {"this_property": ["Our DFT code, HSE06 single point with band energies (12 atoms, 75 k-points, bands at 6 k-points): 70 s on 16 vCPUs (AMD EPYC).", "Our DFT code, r²SCAN single point with band energies (12 atoms, 147 k-points, bands at 4 k-points): 12 s on 4 vCPUs (Intel Xeon Platinum 8259CL).", "Our DFT code, r²SCAN DFPT Γ-point phonons, permittivity and Born charges with their ground state (12 atoms, 75 k-points, further k-points of its own for the field's response): 65 s on 4 vCPUs (Intel Xeon 6975P-C).", "pydefect, finite-size charge corrections, 16 runs: 2 to 4 s each on 4 vCPUs, summing to 46 s.", "Its runs, timed or not, include those on the perfect crystal, and the semilocal search for the defect's structures."]}}